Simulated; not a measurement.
{"formula": "Li2PtSb", "space_group": "F-43m", "property": "surface energy and work function", "of": {"face": "(1 1 0)", "termination": "Li2PtSb, with Li2PtSb at 2.23 Å beneath it as cut"}, "method": {"name": "r²SCAN on a slab", "program": "dft", "known_error": "In our r²SCAN tests, work functions were 0.2 eV too low on average and up to 0.7 (37 faces of 16 crystals), and five elements' mean surface energies within 21% of measurement; compounds' are untested."}, "notes": ["The surface stress is rough: in our test on one face of a metal, it went from 0.8 to 1.9 N/m with the mesh and the thickness.", "The cut breaks 21.3 Li–Pt (2.73 to 3.15 Å), 21.3 Li–Sb (2.73 to 3.15 Å), 7.1 Li–Li (2.73 Å) and 7.1 Pt–Sb (2.73 Å) bonds per nm², for the two new faces together.", "The slab is bare and stoichiometric. A learned potential (PET-OMat) chose its cut and starting positions, from which r²SCAN relaxed it. A reconstruction may have been missed, and no other thickness was tried.", "The values leave out spin–orbit coupling."], "values": {"surface_energy_J_per_m2": 0.73, "work_function_eV": 4.09, "tensile_surface_stress_averaged_over_directions_N_per_m": 0.3, "outer_atoms_move_out_from_slab_middle_A": {"Li": {"least": -0.08, "greatest": 0.02}, "Pt": -0.36, "Sb": 0.22}}, "structure": {"cell": {"a": 6.309}, "sites": [["Li", "4a", 0, 0, 0], ["Li", "4c", 0.25, 0.25, 0.25], ["Pt", "4b", 0.5, 0.5, 0.5], ["Sb", "4d", 0.75, 0.75, 0.75]], "relaxed_in": "r²SCAN", "starting_structure": "a calculated one from the Materials Project", "slab": {"atoms": 28, "thickness_A": 15.6, "surface_cell": {"a": 4.46, "b": 6.31, "gamma": 90.0}}}, "ground_state": {"method": "r²SCAN", "program": "dft", "energy_above_hull_meV_per_atom": 0, "magnetic_order": "none"}, "run_times": {"this_property": ["The learned potential PET-OMat, first guess at the structure, which DFT may not use (4 atoms): 8 s on 4 vCPUs (AMD EPYC).", "The learned potential PET-OMat, screening and relaxations of candidate slabs, 3 runs (at most 112 atoms): from 30 s (1 face) to 1.7 min (8 faces) on 16 vCPUs, summing to 3.1 min.", "r²SCAN relaxation in a fixed cell, 4 runs (cell with vacuum): from 9 s (16 atoms, 81 k-points, 4 steps) to 65 s (40 atoms, 36 k-points, 6 steps) on 16 vCPUs (AMD EPYC), summing to 2.2 min.", "r²SCAN single point, 4 runs (cell with vacuum): from 9 s (16 atoms, 169 k-points) to 60 s (40 atoms, 81 k-points) on 16 vCPUs (AMD EPYC), summing to 2.2 min.", "r²SCAN single point, 4 runs: from 29 s (4 atoms, 3,042 k-points) to 54 s (4 atoms, 3,510 k-points) on 4 vCPUs (AMD EPYC), summing to 2.7 min.", "Together these used 2.2 vCPU-hours.", "These runs were for 4 cuts of its faces together."]}}